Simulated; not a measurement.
{"formula": "FeAl2O4", "space_group": "Fd-3m", "property": "relaxed structure and ground state", "method": {"name": "r²SCAN", "program": "VASP 6.6.1", "in_general": "The crystal is relaxed with density functional theory in VASP, a plane-wave PAW code, using r²SCAN, a meta-GGA functional, with spin. DFT starts from a learned potential's guess (PET-MAD or PET-OMat) where that lies near the starting structure, and from the starting structure too where the guess goes far. A few collinear magnetic orders are tried wherever a moment survives, and the relaxation keeps the starting symmetry unless such an order lowers it. All this is at 0 K, for perfectly ordered crystals, without zero-point energy, spin–orbit coupling, a Hubbard U or long-range dispersion forces. VASP gives the energies, forces and stresses, and our own optimiser moves the atoms and the cell, with the stress corrected for the finite cutoff."}, "caution": "Some of these results are doubtful; see the notes after them.", "structure": {"origin_choice": 2, "cell": {"a": 8.132}, "sites": [["Fe", "8a", 0.125, 0.125, 0.125], ["Al", "16d", 0.5, 0.5, 0.5], ["O", "32e", 0.2652, 0.2652, 0.2652]], "relaxed_in": "r²SCAN", "starting_structure": "a calculated one from the Materials Project", "before_relaxation": {"space_group": "Fd-3m", "origin_choice": 2, "cell": {"a": 8.127}, "sites": [["Fe", "8a", 0.125, 0.125, 0.125], ["Al", "16d", 0.5, 0.5, 0.5], ["O", "32e", 0.2652, 0.2652, 0.2652]]}}, "values": {"volume_Å3_per_atom": 9.6, "density_g_per_cm3": 4.29, "formation_energy_eV_per_atom": -2.741, "cohesive_energy_eV_per_atom": 6.04, "band_gap_eV": 0.8, "least_direct_gap_eV": 0.82, "magnetic_order": "antiferromagnetic", "net_spin_moment_μB_per_formula_unit": 0.0, "largest_atomic_spin_moment_μB": 3.24}, "notes_on_the_results": {"notes": ["Relaxed FeAl₂O₄: space group Fd-3m, 14 atoms in the primitive cell, 9.60 Å³ per atom, 4.29 g/cm³", "Neighbours: Fe has 4 O at 1.98 Å [FeO₄ tetrahedron]. Al has 6 O at 1.92 Å [AlO₆ octahedron, angles 82 to 98°]. O has 3 Al at 1.92 Å and 1 Fe at 1.98 Å. The shortest Al–Al distance is 2.87 Å, Fe–Al 3.37 Å and Fe–Fe 3.52 Å.", "Formation energy: −2.741 eV per atom, from ferromagnetic bcc Fe (space group Im-3m), fcc Al (space group Fm-3m) and O₂ molecules.", "Cohesive energy: 6.04 eV per atom, from free atoms. The elements' own are Fe 4.66, Al 3.60, O 2.81.", "Magnetism: antiferromagnetic, with no net moment. Spins are opposed in all of the Fe–Fe pairs at 3.52 Å. The spins form alternating (100) layers, 2.0 Å apart. The moments within atomic spheres, whose radii are about 0.4 of each atom's shortest bond and so grow with it, are Fe ±3.24, O ±0.06 μB.", "This is the lowest state found from 20 collinear starts. On one structure close to the final one, rougher runs with fewer k-points give the states these energies in meV per Fe, by the share of Fe–Fe pairs that are opposed: this order (all at 3.52 Å and none at 5.70 Å), −25; 3/4 at 3.52 Å and half at 5.70 Å, −22; half at 3.52 Å and all at 5.70 Å, −17.7; half at 3.52 Å and none at 5.70 Å, −14.4; parallel, 0. With each relaxed and with the full k-points, this state lies 25 meV per Fe below parallel spins. The list leaves out further states, from −9.5 up.", "The starting symmetry leaves electrons in a partly filled degenerate level, so strains that split it were tried too, and led to this state.", "Parallel spins gain 206 meV per Fe on leaving the crystal's symmetry, under which the electrons share a degenerate level's orbitals equally. That comes from filling some of those orbitals rather than others, together with the distortion, and mostly from the filling if the atoms hardly move. The comparison of the orders allows for it.", "That distortion strains the crystal by up to 1.7% and shifts atoms by up to 0.03 Å, which is averaged out in the structure above.", "Band gap (r²SCAN): 0.80 eV, indirect, from X to Γ. The least direct gap is 0.82 eV, at X."]}, "run_times": {"this_calculation": ["VASP, r²SCAN single point, 28 runs: from 61 s (14 atoms, 5×5×5 k-mesh, light settings) to 13 min (28 atoms, 64 k-points, spin-polarised, light settings) on 4 vCPUs, summing to 2.1 h.", "VASP, r²SCAN single point (28 atoms, 72 k-points, spin-polarised): 9.4 min on 16 vCPUs (AMD EPYC).", "The learned potential PET-OMat, finite-difference Hessian to precondition DFT's relaxation, 4 runs: from 9 s to 15 s (both of those: 14 atoms) on 4 vCPUs (Intel Xeon), summing to 46 s.", "VASP, r²SCAN relaxation, 4 runs (spin-polarised): from 3.9 min (14 atoms, 5×5×5 k-mesh, 2 steps) to 29 min (28 atoms, 36 k-points, 6 steps) on 16 vCPUs, summing to 46 min.", "VASP, r²SCAN single point with band energies (14 atoms, 144 k-points, bands at 96 k-points, spin-polarised): 6.5 min on 16 vCPUs (Intel Xeon).", "Together these used 25 vCPU-hours."]}}